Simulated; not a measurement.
{"material": "amorphous La₆₁Si₂₂Al₁₁Zr₆ oxide", "family": "amorphous high-κ oxides", "design": {"base": "La", "second": "Si", "second_percent": 22, "third": "Al", "third_percent": 11, "fourth": "Zr", "fourth_percent": 6, "nitrogen": 0}, "nominal_atomic_percent": {"Al": 4.17, "La": 23.11, "O": 62.12, "Si": 8.33, "Zr": 2.27}, "method": "One cell of this glass, which learned potentials quenched from the melt and DFT then relaxed. One cell's values scatter about the glass's. Springs kept the hot anions from pairing. So fast a quench leaves more disorder than a real glass has, and the composition may really crystallise or unmix. VASP then calculated the cells in r²SCAN+rVV10 at one k-point, without spin. A cell counts as relaxed if no force is over 0.15 eV/Å. A learned potential proposes how the ions follow a strain or a field, and directions in which it slides are pinned. That can leave one cell's modulus a fifth too high. The moduli are Voigt's averages, an upper bound. Neighbours are counted within 1.32 times the cation's usual distance to its three nearest anions, and their means are over the cations. The mean bond length averages each kind of bond's median. The formation energy is from the elements' crystals and molecules, whose runs had their own cutoff and k-meshes, with no correction. The electrons' responses are plain r²SCAN's. The spectrum is of independent electrons on a finer mesh, with the empty bands raised by HSE06's shift. Tauc's line is fitted where α is 30,000 to 200,000 per cm, and no gap is given where it ends well below the cells' lowest transitions. The index is at 633 nm, from ε∞ in a finite field, with that spectrum's dispersion.", "check_against_measurements": {"summary": "Against measurements on dense films and bulk glasses of oxides and oxynitrides, this method's mean error, and its root-mean-square error in a change, were: density 1% low and 5% (45 cases); Young's modulus 18% low and 21% (29 cases); index 1% high and 3% (34 cases); dielectric constant κ 3% low and 37% (76 cases); Tauc gap 13% low and 23% (31 cases, and 1 with no value). Over amorphous materials of all sorts, they were 1% high and 2% for 50 bond lengths, and 1% high and 13% for 53 coordination numbers. No formation energy or thermal conductivity was compared.", "properties": {"density": {"bar": "met", "least_change_taken_as_resolved": "12%"}, "Young's modulus": {"bar": "missed, with an error in a change of 21% (23% among films), against a bar of 11% and 64% for predicting no change", "least_change_taken_as_resolved": "26%"}, "refractive index": {"bar": "missed, with an error in a change of 4.1% among films, against a bar of 3.5% and 19% for predicting no change", "least_change_taken_as_resolved": "7%"}, "dielectric constant κ": {"bar": "missed, with an error in a change of 37% (45% among films), against a bar of 15% and 90% for predicting no change", "least_change_taken_as_resolved": "57%"}, "Tauc gap": {"bar": "missed, with an error in a change of 23%, against a bar of 9% and 39% for predicting no change", "least_change_taken_as_resolved": "26%"}, "mean bond length": {"bar": "missed, with an error in a change of 2.7% among films, against a bar of 2% and 22% for predicting no change", "least_change_taken_as_resolved": "4%"}, "mean coordination number": {"bar": "missed, with an error in a change of 13% (15% among films), against a bar of 10% and 69% for predicting no change", "least_change_taken_as_resolved": "17%"}}}, "known_limit": "In the comparison with measurements, five of nine films with much La or Zr had a calculated κ of 1.6 to 1.8 times the measured one, though two of LaLuO₃ had a third too little. So a rise in κ that comes from adding either may not be real.", "atoms_in_the_cell": {"Al": 4, "La": 22, "O": 61, "Si": 8, "Zr": 3}, "density_g_per_cm3": 5.381, "youngs_modulus_gpa": 75.452, "mean_coordination": 6.189, "mean_bond_length_angstrom": 2.308, "formation_energy_ev_per_atom": -3.58, "bulk_modulus_gpa": 90.098, "shear_modulus_gpa": 27.731, "failures": [], "structure_from_the_learned_potential": {"cubic_cell_side_angstrom": 11.302, "positions_angstrom": {"Al": [[9.103, 6.861, 6.613], [5.853, 9.305, 9.258], [0.153, 4.536, 6.852], [8.366, 7.855, 11.247]], "La": [[10.557, 5.53, 9.723], [1.171, 2.503, 4.329], [2.817, 2.957, 8.525], [5.189, 0.902, 3.043], [3.68, 9.553, 6.559], [10.301, 1.711, 8.285], [3.848, 6.995, 3.346], [3.542, 3.68, 1.114], [8.91, 9.537, 8.341], [6.028, 5.985, 10.717], [8.739, 7.126, 3.304], [1.721, 10.528, 3.097], [6.644, 1.21, 10.803], [3.034, 11.291, 11.083], [3.003, 7.05, 9.509], [9.731, 10.528, 4.738], [6.048, 6.343, 6.881], [8.843, 3.706, 4.771], [9.145, 3.849, 0.884], [0.416, 8.077, 0.991], [0.681, 7.766, 5.311], [6.718, 0.844, 6.69]], "O": [[10.369, 5.843, 7.317], [1.167, 9.959, 6.784], [7.035, 8.554, 10.32], [10.289, 6.232, 1.506], [9.873, 8.388, 6.159], [11.099, 10.532, 9.118], [2.495, 9.965, 9.023], [6.643, 10.272, 8.052], [8.067, 3.079, 7.013], [2.127, 2.387, 10.705], [1.32, 0.995, 8.197], [9.105, 0.158, 6.905], [0.585, 3.884, 8.44], [5.243, 10.426, 10.517], [11.077, 8.943, 3.434], [8.765, 0.17, 9.998], [2.134, 4.228, 2.974], [0.235, 0.462, 4.247], [7.761, 4.768, 2.783], [2.676, 8.856, 4.489], [7.968, 7.4, 7.81], [0.391, 4.0, 0.596], [7.776, 9.062, 4.317], [4.036, 5.796, 5.353], [8.176, 1.829, 1.293], [5.677, 10.626, 4.931], [5.297, 2.1, 5.275], [5.493, 8.722, 3.023], [4.491, 7.822, 0.203], [0.889, 10.35, 0.634], [8.773, 3.367, 9.535], [2.536, 7.333, 6.995], [5.486, 3.197, 2.765], [8.042, 0.89, 3.772], [3.85, 5.036, 10.559], [1.497, 5.219, 5.965], [9.536, 10.948, 1.85], [1.654, 6.863, 2.514], [4.94, 8.022, 8.468], [5.478, 8.123, 5.476], [10.662, 5.959, 4.266], [2.793, 2.749, 6.17], [3.156, 0.831, 4.448], [8.097, 5.971, 5.446], [10.768, 3.173, 6.017], [4.11, 0.633, 7.053], [5.279, 5.614, 1.927], [7.444, 7.898, 1.428], [0.845, 6.968, 10.269], [6.699, 3.996, 0.541], [1.517, 1.726, 1.763], [6.398, 2.248, 8.751], [4.612, 1.619, 0.599], [9.756, 8.884, 11.014], [8.535, 6.176, 10.736], [10.428, 3.518, 3.031], [6.867, 10.987, 1.648], [3.914, 10.39, 1.712], [10.882, 1.666, 11.069], [6.68, 4.851, 8.63], [3.525, 5.157, 7.852]], "Si": [[3.838, 1.591, 5.762], [6.175, 9.165, 4.446], [7.482, 3.464, 8.496], [6.321, 4.382, 2.109], [1.212, 10.648, 8.254], [0.858, 2.419, 0.447], [8.209, 0.493, 2.205], [2.917, 5.808, 6.503]], "Zr": [[5.675, 9.183, 0.998], [0.376, 5.202, 2.672], [10.295, 10.944, 11.206]]}}, "structure_relaxed_by_dft": {"cubic_cell_side_angstrom": 11.269, "positions_angstrom": {"Al": [[9.126, 6.89, 6.556], [5.812, 9.284, 9.227], [0.273, 4.455, 6.762], [8.278, 7.852, 11.261]], "La": [[10.135, 5.711, 9.336], [1.185, 2.456, 4.276], [2.823, 3.024, 8.583], [5.087, 0.907, 3.067], [3.671, 9.528, 6.489], [10.358, 1.703, 8.306], [3.819, 6.934, 3.24], [3.518, 3.681, 1.103], [8.89, 9.551, 8.38], [5.943, 5.976, 10.693], [8.815, 7.251, 3.255], [1.665, 10.396, 3.051], [6.62, 1.277, 10.829], [3.002, 11.262, 11.016], [2.921, 7.008, 9.392], [9.692, 10.553, 4.758], [6.019, 6.307, 6.856], [8.922, 3.875, 4.766], [9.188, 3.906, 0.851], [0.455, 7.952, 0.728], [0.664, 7.743, 5.367], [6.706, 0.852, 6.633]], "O": [[10.439, 5.797, 6.98], [1.16, 9.881, 6.817], [6.971, 8.532, 10.31], [10.298, 6.238, 1.496], [9.805, 8.451, 6.154], [11.04, 10.465, 9.143], [2.448, 9.745, 9.083], [6.621, 10.174, 7.969], [7.984, 3.176, 6.906], [2.103, 2.359, 10.701], [1.413, 0.901, 8.349], [9.103, 0.22, 6.944], [0.594, 3.906, 8.399], [5.21, 10.419, 10.468], [10.959, 8.857, 3.481], [8.727, 0.175, 10.034], [2.205, 4.283, 3.001], [0.253, 0.421, 4.206], [7.762, 4.764, 2.742], [2.653, 8.763, 4.475], [8.41, 7.168, 8.113], [0.469, 3.985, 0.707], [7.751, 9.111, 4.283], [4.14, 5.782, 5.276], [8.196, 1.862, 1.322], [5.613, 10.609, 4.914], [5.203, 2.089, 5.291], [5.431, 8.692, 3.041], [4.407, 7.807, 0.254], [0.851, 10.283, 0.642], [8.796, 3.421, 9.429], [2.581, 7.277, 6.922], [5.488, 3.163, 2.739], [7.963, 0.931, 3.837], [3.769, 4.973, 10.46], [1.581, 5.17, 5.843], [9.448, 10.906, 1.94], [1.681, 6.885, 2.355], [4.973, 7.913, 8.487], [5.531, 8.138, 5.541], [10.613, 5.926, 4.233], [2.704, 2.683, 6.236], [3.095, 0.739, 4.524], [8.004, 6.123, 5.442], [10.808, 3.079, 5.989], [4.113, 0.587, 7.105], [5.276, 5.563, 1.859], [7.385, 7.971, 1.477], [0.701, 6.898, 9.97], [6.685, 3.934, 0.486], [1.567, 1.685, 1.8], [6.427, 2.225, 8.713], [4.558, 1.63, 0.557], [9.683, 8.852, 11.008], [8.412, 6.139, 10.86], [10.458, 3.521, 3.031], [6.787, 11.024, 1.684], [3.865, 10.373, 1.708], [10.83, 1.671, 11.122], [6.653, 4.857, 8.623], [3.623, 5.133, 7.752]], "Si": [[3.771, 1.541, 5.823], [6.152, 9.155, 4.437], [7.46, 3.472, 8.429], [6.337, 4.333, 2.064], [1.21, 10.528, 8.313], [0.865, 2.402, 0.507], [8.139, 0.545, 2.266], [2.989, 5.759, 6.398]], "Zr": [[5.611, 9.191, 1.006], [0.421, 5.21, 2.65], [10.213, 10.922, 0.014]]}}, "run_times": ["melt and quench on the learned potential PET-MAD-S 1.6 (with VASP's single points, to correct its pressure), 6 runs (98 to 103 atoms): 5,655 to 12,151 s each on 4 vCPUs (AMD EPYC).", "r²SCAN+rVV10 relaxation in VASP, 6 runs (98 to 103 atoms): 448 to 1,711 s each on 16 vCPUs (AMD EPYC, Intel Xeon).", "r²SCAN response to a field in VASP, 4 runs (98 to 103 atoms): 1,521 to 3,302 s each on 16 vCPUs (AMD EPYC, Intel Xeon).", "r²SCAN+rVV10 force constants in VASP, 4 runs (98 to 103 atoms): 869 to 1,767 s each on 16 vCPUs (AMD EPYC, Intel Xeon).", "r²SCAN+rVV10 elastic constants in VASP, 6 runs (98 to 103 atoms): 1,335 to 2,630 s each on 16 vCPUs (AMD EPYC, Intel Xeon).", "HSE06 levels in VASP, 4 runs (98 to 103 atoms): 323 to 370 s each on 16 vCPUs (AMD EPYC, Intel Xeon).", "r²SCAN optical spectrum in VASP, 4 runs (98 to 103 atoms): 771 to 1,833 s each on 16 vCPUs (AMD EPYC, Intel Xeon).", "r²SCAN response to a field in VASP (again, by damped steps, as the Born charges had missed their sum rule) (100 atoms): 3,959 s on 16 vCPUs (AMD EPYC)."]}